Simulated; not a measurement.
{"formula": "C22H20N2O3", "space_group": "P1", "property": "orbital make-up of the electronic states", "method": {"name": "r²SCAN+rVV10, with Löwdin's projections of the states", "program": "our DFT code", "known_error": "In our tests on 61 crystals, our DFT code and VASP agreed within 0.05 eV on a centre and 1 point on a share nine times in ten, but another choice of orbitals often changes a share by 10 to 60% of itself, and typically moves a centre by 0.1 eV, or by 0.3 for an early metal's d and 0.7 for a metal's p."}, "notes": ["Our DFT code projects the states on free atoms' orbitals, made orthogonal by Löwdin's method, and our own script averages over energy, so counts and shares are approximate.", "A shell's centre is the mean energy of the middle 80% of its filled states, over all its element's atoms, and its marks are the means around their 10% and 90% points. Its count includes its share of the bonds, so a formally empty shell has one too.", "What a shell has below the lowest energy that is counted, as in the 2s bands of N, O and F, is left out, so its count can be short.", "Energies are from the valence-band top, and states are counted down to −12 eV. A shell may have gaps between its marks, so its centre is a mean and needn't be a level. Weight in a distant band can pull a mark far out, and the centre too.", "The shares of the highest filled and the lowest empty state are means over any states that are degenerate with them. Those within 0.3 eV can differ, since a flatter band nearby can outweigh that state.", "The rest of the states lies in shells that aren't named, such as most elements' outer s, or in no orbital, as between the atoms.", "The remaining notes are on the crystal's structure and ground state.", "In a crystal of molecules, the gap in r²SCAN+rVV10 was typically 35 to 45% narrower than by G₀W₀ in our tests."], "values": {"filled_shells": {"C 2p": {"electrons_per_atom": 2.8, "centre_eV": -5.01, "lower_mark_eV": -9.6, "upper_mark_eV": -1.3}, "H 1s": {"electrons_per_atom": 0.7, "centre_eV": -5.93, "lower_mark_eV": -9.9, "upper_mark_eV": -3.2}, "O 2p": {"electrons_per_atom": 4.3, "centre_eV": -4.58, "lower_mark_eV": -9.2, "upper_mark_eV": -2.0}, "N 2p": {"electrons_per_atom": 2.5, "centre_eV": -6.71, "lower_mark_eV": -9.9, "upper_mark_eV": -0.8}}, "shares_within_0.3_eV_of_the_valence_band_top_percent": {"C 2p": 50, "N 2p": 31, "O 2p": 13, "H 1s": 1, "the rest": 5}, "shares_within_0.3_eV_of_the_conduction_band_bottom_percent": {"O 2p": 52, "N 2p": 39, "C 2p": 4, "H 1s": 3, "the rest": 3}, "shares_of_the_highest_filled_state_percent": {"C 2p": 50, "N 2p": 31, "O 2p": 14, "H 1s": 1, "the rest": 5}, "shares_of_the_lowest_empty_state_percent": {"O 2p": 52, "N 2p": 39, "C 2p": 3, "H 1s": 3, "the rest": 3}}, "structure": {"cell": {"a": 7.235, "b": 7.918, "c": 8.866, "alpha": 65.4, "beta": 71.75, "gamma": 81.04}, "sites": [["C", "1a", 0, 0, 0], ["C", "1a", 0.0124, 0.6313, 0.6363], ["C", "1a", 0.0943, 0.1549, 0.3803], ["C", "1a", 0.1451, 0.4855, 0.2303], ["C", "1a", 0.1785, 0.1107, 0.8876], ["C", "1a", 0.2091, 0.3079, 0.3196], ["C", "1a", 0.2414, 0.2355, 0.9335], ["C", "1a", 0.2836, 0.0886, 0.7353], ["C", "1a", 0.4069, 0.3376, 0.8281], ["C", "1a", 0.4513, 0.1877, 0.6324], ["C", "1a", 0.513, 0.3135, 0.6774], ["C", "1a", 0.6426, 0.7407, 0.7868], ["C", "1a", 0.6641, 0.9335, 0.0141], ["C", "1a", 0.6814, 0.7246, 0.6296], ["C", "1a", 0.7384, 0.7336, 0.0371], ["C", "1a", 0.7892, 0.7077, 0.8681], ["C", "1a", 0.827, 0.0705, 0.9237], ["C", "1a", 0.848, 0.3597, 0.2559], ["C", "1a", 0.8672, 0.6709, 0.5533], ["C", "1a", 0.9138, 0.183, 0.3479], ["C", "1a", 0.9625, 0.5135, 0.1981], ["C", "1a", 0.9742, 0.6511, 0.7922], ["H", "1a", 0.0894, 0.6223, 0.8541], ["H", "1a", 0.1566, 0.5862, 0.5793], ["H", "1a", 0.146, 0.0158, 0.4475], ["H", "1a", 0.1609, 0.2526, 0.0519], ["H", "1a", 0.2339, 0.6038, 0.1865], ["H", "1a", 0.2357, -0.0088, 0.6993], ["H", "1a", 0.351, 0.289, 0.3416], ["H", "1a", 0.4544, 0.4342, 0.8654], ["H", "1a", 0.5351, 0.1645, 0.5176], ["H", "1a", 0.4963, 0.7795, 0.8466], ["H", "1a", 0.5513, 0.9746, 0.9465], ["H", "1a", 0.5662, 0.7527, 0.5673], ["H", "1a", 0.6444, 0.39, 0.5965], ["H", "1a", 0.6195, 0.6431, 0.1307], ["H", "1a", 0.7091, 0.3753, 0.2287], ["H", "1a", 0.7752, 0.2062, 0.9268], ["H", "1a", 0.824, 0.0652, 0.3914], ["H", "1a", 0.8747, 0.0877, 0.7882], ["H", "1a", 0.898, 0.6588, 0.4304], ["H", "1a", 0.9623, -0.0018, 0.1302], ["O", "1a", 0.0529, 0.8139, 0.0087], ["O", "1a", 0.4302, 0.8136, 0.2832], ["O", "1a", 0.5892, 0.0484, 0.2354], ["N", "1a", 0.5531, 0.9316, 0.1931], ["N", "1a", 0.8935, 0.6953, 0.1202]], "relaxed_in": "r²SCAN+rVV10", "starting_structure": "a measured one from the Crystallography Open Database"}, "ground_state": {"method": "r²SCAN+rVV10", "program": "our DFT code", "energy_above_hull_meV_per_atom": 289, "magnetic_order": "none"}, "run_times": {"this_property": ["Our DFT code, r²SCAN+rVV10 single point with density of states (47 atoms, 4×4×4 k-mesh, 448-point k-mesh for the density of states): 4.1 min on 16 vCPUs (AMD EPYC)."]}}